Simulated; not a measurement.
{"formula": "Mo2Se3S", "space_group": "P3m1", "property": "point defect", "of": {"defect": "F on Se's site", "site": ["Se", "1a", 0, 0, 0.6193]}, "method": {"name": "HSE06 supercell at one k-point, with the atoms held where r²SCAN+rVV10 left them after a search in PBEsol, and corrected for its size", "program": "VASP 6.6.1, with our DFT code for the band gap and the permittivities, and pydefect 0.10.1 for the correction", "known_error": "Twenty donors' levels were 0.13 eV from measured ones on average, but the eight deeper than 0.1 eV were 0.3 off and the worst 1.2."}, "notes": ["Only the nearest neighbours are listed, so longer bonds may be left out."], "caution": "Some of these results are doubtful; see the notes after them.", "values": {"host_band_gap_eV": 1.22, "stable_charges": [1, 0], "transition_levels": [{"charges": "+1/0", "above_valence_band_eV": 0.68, "below_conduction_band_eV": 0.54}]}, "structure": {"cell": {"a": 3.271, "c": 12.923}, "sites": [["Mo", "1a", 0, 0, 0], ["Mo", "1b", "1/3", "2/3", 0.4902], ["Se", "1a", 0, 0, 0.361], ["Se", "1a", 0, 0, 0.6193], ["Se", "1b", "1/3", "2/3", 0.8699], ["S", "1b", "1/3", "2/3", 0.117]], "relaxed_in": "r²SCAN+rVV10", "starting_structure": "a calculated one from the Open Quantum Materials Database"}, "ground_state": {"method": "r²SCAN+rVV10", "program": "our DFT code", "energy_above_hull_meV_per_atom": 7, "magnetic_order": "none"}, "notes_on_the_results": {"notes": ["Charges from +1 to −1 were calculated, in a supercell of 54 atoms whose images lie 9.8 Å apart. There, at one mean-value k-point, away from Γ, VASP relaxed eleven defect structures with PBEsol, and then, with r²SCAN+rVV10, the best at each charge that the defect held. A relaxation stops, often at its first step in the second functional, once it is predicted to gain under 4 meV more in the first or 8 meV in the second, and that gain is counted. One that runs out of steps may have up to 50 meV left. The size correction (after Kumagai and Oba) uses a static permittivity of 6.6 to 16.1 by axis. Of three sites it is on the one that is lowest at a charge of +1, by 0.02 and 0.33 eV in PBEsol. Its other charges were started only there, and on another site its levels may differ.", "VASP then ran HSE06 on four of the defect's structures and on the perfect cell, with the atoms held. Those are the states that were stable in r²SCAN or might become so, and the hybrid hasn't tested any other charge. The valence-band top is the perfect cell's highest level, moved by r²SCAN's step from its k-point to the true top, and the gap of 1.2 eV is HSE06's by our DFT code.", "As the Fermi level rises through the gap, the defect's charge goes from +1 to 0. (+1/0) lies 0.68 eV above the valence-band top and 0.54 eV below the conduction-band bottom. No negative state was found to be stable in the gap (though the crossing (0/−1) lies only 0.39 eV inside the conduction band).", "Counting from the valence-band top, the study from r²SCAN+rVV10's energies, in the same gap, has (+1/0) at 0.76 eV.", "At a charge of +1, it has 3 Mo at 2.21 Å, where Se had 3 Mo at 2.52 Å, and lies 0.5 Å off the site. At a charge of 0, with one unpaired electron and 75% of the atoms' spin on one Mo, it has 3 Mo at 2.16 to 2.67 Å, where Se had 3 Mo at 2.52 Å, and lies 0.4 Å off the site.", "The remaining notes are on the crystal's structure and ground state.", "At its size, the gap in r²SCAN+rVV10 is typically 20 to 40% too narrow, by our tests, and can be under half the real one."]}, "run_times": {"this_property": ["Our DFT code, r²SCAN single point, 2 runs (6 atoms): 4 s (98 k-points) and 7 s (432 k-points) on 4 vCPUs (AMD EPYC).", "Our DFT code, r²SCAN single point with band energies, 3 runs (6 atoms, 225 k-points): from 5 s (bands at 12 k-points) to 13 s (bands at 123 k-points) on 4 vCPUs (AMD EPYC), summing to 27 s.", "Our DFT code, HSE06 single point with band energies (6 atoms, 144 k-points, bands at 2 k-points): 42 s on 16 vCPUs (AMD EPYC).", "Our DFT code, HSE06 single point (6 atoms, 144 k-points): 31 s on 16 vCPUs (AMD EPYC).", "Our DFT code, r²SCAN DFPT Γ-point phonons, permittivity and Born charges with their ground state (6 atoms, 225 k-points, 225-point k-mesh for the density and further k-points of its own for the field's response): 28 s on 16 vCPUs (AMD EPYC).", "pydefect, finite-size charge corrections, 15 runs: 2 to 3 s each on 4 vCPUs (AMD EPYC), summing to 32 s.", "Its runs, timed or not, include those on the perfect crystal, and the semilocal search for the defect's structures."]}}